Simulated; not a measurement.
{"formula": "BaGeTe3", "space_group": "C2/m", "property": "electric field gradients and quadrupole couplings", "method": {"name": "r²SCAN+rVV10", "program": "dft", "known_error": "In our tests on 74 crystals, 83 quadrupole couplings of various elements lay typically 10% from the measured ones, and within 25% four times in five, though small ones can be far off."}, "notes": ["The gradients are for atoms at rest. Vzz is the tensor's principal value of largest size. A coupling is the size of eQVzz/h, for the isotope's tabulated quadrupole moment Q (Stone, IAEA, INDC(NDS)-0833, 2021). A site's number counts its element's sites in the structure's order.", "Spin–orbit coupling is left out, which can move the gradients at and beside Te. In our tests it moved some heavy elements' by next to nothing, and Bi's in Bi₂Se₃ by over half.", "The remaining notes are on the crystal's structure and ground state.", "Without spin–orbit coupling, a narrow gap in r²SCAN+rVV10 of a compound of Sb, Te, Hg or Tl can be too wide as well as too narrow.", "With spin–orbit coupling a gap in r²SCAN+rVV10 is usually too narrow, so it needn't be nearer the real one than the gap without."], "caution": "Some of these results are doubtful; see the notes after them.", "values": {"sites": {"Ba": {"Vzz_1e21_V_per_m2": 7.3, "asymmetry": 0.04, "Vzz_axis": "at 58° to its shortest bond (to Te)", "isotope": "137Ba", "quadrupole_coupling_size_MHz": 41.6, "highest_NQR_line_MHz": 20.8}, "Ge": {"Vzz_1e21_V_per_m2": -4.08, "asymmetry": 0.93, "isotope": "73Ge", "quadrupole_coupling_size_MHz": 19.4, "highest_NQR_line_MHz": 2.99}, "Te1": {"Vzz_1e21_V_per_m2": -57.0, "asymmetry": 0.43}, "Te2": {"Vzz_1e21_V_per_m2": 56.9, "asymmetry": 0.17}}}, "structure": {"cell": {"a": 12.859, "b": 10.406, "c": 5.399, "beta": 92.04}, "sites": [["Ba", "4i", 0.1939, 0, 0.7737], ["Ge", "4g", 0, 0.3317, 0], ["Te", "4i", 0.3915, 0, 0.249], ["Te", "8j", 0.1363, 0.2125, 0.2672]], "relaxed_in": "r²SCAN+rVV10", "starting_structure": "a calculated one from the Alexandria database"}, "ground_state": {"method": "r²SCAN+rVV10", "program": "dft", "energy_above_hull_meV_per_atom": 98, "magnetic_order": "none"}, "notes_on_the_results": {"notes": ["Where the asymmetry is near 1, Vzz's sign and axis say little."]}, "run_times": {"this_property": ["r²SCAN+rVV10 single point with electric field gradients (10 atoms, 120 k-points): 12 s on 16 vCPUs (AMD EPYC)."]}}